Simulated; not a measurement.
{"formula": "MnAlO3", "space_group": "P-1", "property": "refractive index and optical absorption", "method": {"name": "r²SCAN+U by independent particles, moved to HSE06's gap, without excitons, local fields, phonons or spin–orbit coupling", "program": "dft", "known_error": "We have no test on magnets, and in our tests on 54 other crystals with direct gaps over 1.2 eV, it missed the refractive index measured below the gap by 3% on average."}, "notes": ["In a magnet one shift for all transitions is crude, and those within an ion's own shell, which colour many such crystals, are missing.", "The onsets share the error of HSE06's gap. In our tests on 44 magnetic insulators of 3d metals, HSE06 missed the measured gap, mostly an edge of absorption, by 0.7 eV on average, and was usually too wide.", "Coordinates of k are in the reciprocal axes of the conventional cell.", "The remaining notes are on the crystal's structure and ground state.", "In our tests on oxides, the gap in r²SCAN with a U missed measured ones by 0.5 eV on average, and was about as often too wide as too narrow.", "r²SCAN+U can choose the wrong magnetic order, or give one to a crystal that really has none."], "structure": {"cell": {"a": 4.793, "b": 4.921, "c": 5.175, "alpha": 63.66, "beta": 88.92, "gamma": 62.39}, "sites": [["Mn", "2i", 0.1436, 0.216, 0.4415], ["Al", "2i", 0.351, 0.8001, 0.0444], ["O", "2i", 0.0528, 0.9972, 0.2458], ["O", "2i", 0.2856, 0.2655, 0.7592], ["O", "2i", 0.4141, 0.3517, 0.2182]], "relaxed_in": "r²SCAN+U (U = 1.7 eV on Mn)", "starting_structure": "a calculated one from the Materials Project"}, "values": {"refractive_index_at_long_wavelengths": 2.03, "electronic_permittivity": 4.11, "refractive_index_at_589_nm": 2.09, "refractive_index_at_589_nm_by_polarisation": {"at 60° from b": 1.87, "at 36° from b": 2.17, "at 48° from a": 2.21}, "birefringence_at_long_wavelengths": 0.292, "birefringence_at_589_nm": 0.335, "abbe_number": 21, "onset_of_direct_absorption_at_1_per_μm_eV": 3.49, "onset_above_band_gap_eV": 0.19, "onset_of_direct_absorption_at_10_per_μm_eV": 3.61, "direct_absorption_at_589_nm_per_μm": 0, "efficiency_of_an_ideal_solar_cell_0.5_μm_thick_by_direct_absorption_percent": 1.2}, "ground_state": {"method": "r²SCAN+U", "program": "dft", "energy_above_hull_meV_per_atom": 45, "magnetic_order": "antiferromagnetic"}, "notes_on_the_results": {"notes": ["Every transition is moved up by 1.53 eV, which makes the least direct gap 3.49 eV, as in HSE06. The band gap in HSE06 is 3.30 eV, and without phonons nothing is absorbed between the two.", "The transition across r²SCAN+U's least direct gap, at the zone-boundary point k = (0, 0.5, 0.5), is weak: its Kane energy 2|p|²/m is 0.06 eV, as a mean over polarisations. No transition at that point up to 3.0 eV higher has a mean Kane energy of 1 eV.", "The polarisations' onsets lie close together: their spread, from where one reaches 1 per μm to where all do, is 0.07 eV.", "Up to 10 eV, the mean ε₂, smoothed, has 6 peaks, of which the lowest in energy and the most prominent are 1.2 at 3.7 eV, 3.5 at 4.7 eV, 3.9 at 6.5 eV and 4.5 at 7.4 eV."]}, "run_times": {"this_property": ["HSE06 single point with band energies (10 atoms, 80 k-points, bands at 8 k-points, spin-polarised): 38 s on 16 vCPUs (AMD EPYC).", "r²SCAN+U single point with independent-particle optics, 2 runs (10 atoms, 432 k-points, spin-polarised): 65 s (1 k-point for the optics, 24 empty bands) and 3.8 min (35 empty bands) on 16 vCPUs (AMD EPYC).", "Together these used 88 vCPU-minutes."]}}